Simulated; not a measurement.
{"material": "amorphous HfSiO₄", "defect": "Cr in place of Hf", "method": "These results are calculated by density functional theory, in the hybrid HSE06 unless a key names another functional. The film is modelled by 6 periodic cells, with no surface, which were chosen from 8 for a low energy, a wide gap and few dangling bonds. First the learned potential PET-MAD-S 1.6 quenched them from the melt at about 70 K/ps, with springs to keep hot anions from pairing. r²SCAN then aged each by keeping whichever of over 100 local disturbances lowered it, and r²SCAN+rVV10 relaxed it to zero stress. Plain r²SCAN then relaxed its atoms once more. Each site is a random Hf atom of a cell. The film only relaxes about the defect, and isn't melted or annealed with it, so an impurity that was there during growth may be bonded otherwise. Our plane-wave PAW DFT code relaxed each charge at fixed volume and spin, first in r²SCAN (500 eV) from distorted starts and from the neighbouring charges' structures, and then in HSE06 (450 eV) from the best of those, at Γ. Spin–orbit coupling and zero-point motion are left out. Charged cells have Kumagai and Oba's correction, and vertical levels that of Gake et al., both in our own code, with the film's dielectric constants from perturbation theory in r²SCAN, at Γ in one to three of its cells.", "known_error": "In our tests, mostly on vacancies, H and main-group guests in oxides and nitrides, a site's thermodynamic level in HSE06 moved by 0.05 eV in VASP at the same structures (root mean square), by 0.2 in a cell four times as large, and by 0.2 with 60% more starts, which moved a mean of six sites by 0.1. Most hardly moved, and a few by 1 eV or more. Those starts moved HSE06's vertical levels by 0.4 eV, and formation energies in both HSE06 and r²SCAN by 0.2, apart from two sites in Si₃N₄. Where we compared them, HSE06's gaps of such cells lay from about 1.5 eV under measured ones (SiO₂ and AlN) to about 1 over (Nb₂O₅), so whether a level near an edge is in a real film's gap isn't settled.", "check_against_measurements": "In HSE06, eleven vertical levels in amorphous oxides were 0.9 eV from measured absorption, photoemission and detrapping energies (root mean square), which misses our bar of 0.6, though an absorption also has the attraction that these leave out. The error in a change was 1.2 eV, against 2.1 for predicting none. HSE06's thermodynamic levels in two silicate glasses failed against redox potentials in melts: under 80% of pairs were in order, and changes were worse than predicting none. A melt compensates each charge and these cells don't, and the errors follow the defect's charge, by about 1 eV for each unit.", "definitions": "A level is the Fermi level at which two relaxed charges are equal in energy, whatever barrier lies between them. A vertical level keeps the atoms of its first charge, and has no attraction between electron and hole. Each method's edges are its own highest filled and lowest empty levels of the same cell with nothing added. They can be tail states, and they and the film's own traps can lie on the miscoordinated atoms that a fast quench leaves. U is the level at which a charge gains an electron less that at which it loses one. It is given only at sites where every carrier is on or beside the defect, and the spin on the Cr changes in both steps with no bond between anions made or broken, so its mean needn't be the difference of the mean levels. A carrier counts as spread if under about half of it lies in a sphere of 15 atoms' volume. So small a cell can't hold a shallow, hydrogen-like state. A state with no unpaired electron is spin-restricted. Each method has its own state of each charge, which is the lowest that it found, except that one with a spread carrier has to be 0.7 eV lower to count, and one with a carrier trapped elsewhere 0.5 eV. Charges that weren't tried can be lower, as the film itself can trap further carriers. A bond is any contact within 0.45 Å of the covalent radii's sum that no third atom bridges at over 80°. Formation energies have the Fermi level at the method's own valence edge, and exchange atoms with bcc Cr and hcp Hf. They leave out what the glass itself gained, where undoing the defect shows a gain. If the Cr held all the change, its formal valence would be the charge plus 4. An atom's spin or share is that in its Voronoi cell.", "charges_tried": ["+2", "+1", "0", "−1", "−2"], "site": "3 of 6", "place_angstrom": [10.28, 5.76, 9.98], "bonds_of_the_Hf_that_was_there_in_r2scan": "O at 1.96, O at 2.01, O at 2.01, O at 2.13, O at 2.13, O at 2.52 Å", "the_host_cells_atoms_by_number_of_bonds_in_r2scan": {"Hf": {"5": 3, "6": 9, "7": 6}, "O": {"2": 35, "3": 35, "4": 2}, "Si": {"4": 18}}, "structure_before_relaxing_made_from_the_r2scan_host": {"lattice_angstrom": [[11.518, -0.113, 0.34], [-0.113, 11.461, 0.199], [0.34, 0.199, 11.289]], "positions_angstrom": {"Hf1": [7.66, 9.2, 2.18], "Hf2": [6.88, 6.23, 3.73], "Hf3": [9.66, 10.24, 7.6], "Hf4": [7.88, 3.55, 4.8], "Hf5": [1.87, 8.16, 2.47], "Hf6": [10.61, 1.58, 5.61], "Hf7": [9.3, 8.92, 10.45], "Hf8": [7.27, 6.75, 11.38], "Hf9": [7.3, 0.22, 5.04], "Hf10": [2.53, 3.62, 5.85], "Hf11": [1.2, 1.51, 1.29], "Hf12": [2.42, 6.29, 8.42], "Hf13": [11.29, 7.45, 7.28], "Hf14": [5.84, 5.38, 6.86], "Hf15": [1.48, 0.86, 7.5], "Hf16": [9.59, 0.59, 2.69], "Hf17": [4.98, 1.98, 6.75], "O18": [6.54, 9.59, 6.0], "O19": [5.34, 0.03, 6.17], "O20": [5.98, 5.49, 8.83], "O21": [7.21, 1.67, 10.68], "O22": [5.86, 9.75, 2.57], "O23": [10.62, 7.07, 11.47], "O24": [10.53, 7.1, 2.91], "O25": [0.44, 6.56, 8.76], "O26": [6.72, 6.99, 5.91], "O27": [11.37, 9.42, 6.47], "O28": [9.76, 3.47, 5.84], "O29": [6.53, 2.09, 5.36], "O30": [7.47, 4.14, 2.76], "O31": [2.27, 10.68, 8.38], "O32": [4.5, 3.94, 6.6], "O33": [4.78, 9.69, 8.24], "O34": [9.92, 5.5, 7.9], "O35": [4.1, 11.14, 3.84], "O36": [10.92, 6.75, 5.5], "O37": [9.6, 9.0, 1.24], "O38": [0.94, 3.48, 1.36], "O39": [8.79, 10.44, 9.35], "O40": [4.07, 6.64, 6.83], "O41": [8.59, 7.06, 9.86], "O42": [3.47, 5.2, 9.66], "O43": [3.64, 10.18, 10.57], "O44": [4.86, 0.98, 9.79], "O45": [3.94, 9.11, 5.83], "O46": [4.98, 6.28, 3.23], "O47": [0.95, 9.36, 3.75], "O48": [2.9, 8.11, 9.14], "O49": [2.88, 7.24, 4.4], "O50": [5.47, 6.03, 11.29], "O51": [6.28, 4.71, 4.91], "O52": [9.72, 2.86, 8.24], "O53": [4.51, 0.02, 1.01], "O54": [0.67, 8.42, 0.95], "O55": [7.76, 8.18, 4.07], "O56": [0.88, 2.35, 5.79], "O57": [3.36, 9.27, 2.07], "O58": [7.47, 6.99, 1.95], "O59": [11.11, 0.34, 1.5], "O60": [1.78, 7.71, 6.72], "O61": [3.01, 4.6, 4.2], "O62": [3.63, 1.87, 4.95], "O63": [3.06, 2.02, 7.4], "O64": [8.87, 5.54, 4.36], "O65": [5.37, 3.51, 10.48], "O66": [1.83, 4.95, 7.04], "O67": [8.08, 4.77, 0.2], "O68": [8.18, 10.69, 3.71], "O69": [2.5, 6.3, 2.16], "O70": [0.56, 1.94, 8.87], "O71": [9.82, 1.42, 10.4], "O72": [8.67, 0.18, 6.36], "O73": [10.49, 8.63, 8.75], "O74": [10.81, 3.91, 10.33], "O75": [2.63, 1.03, 11.13], "O76": [8.84, 8.62, 6.59], "O77": [10.95, 2.26, 3.45], "O78": [10.83, 11.32, 4.65], "O79": [7.52, 8.84, 11.43], "O80": [8.19, 11.25, 1.25], "O81": [11.07, 0.33, 7.19], "O82": [8.67, 1.66, 4.22], "O83": [1.79, 11.28, 5.4], "O84": [9.98, 4.26, 1.9], "O85": [8.54, 2.22, 1.32], "O86": [6.26, 2.34, 8.23], "O87": [11.47, 4.84, 3.86], "O88": [7.74, 4.32, 6.9], "O89": [2.12, 1.01, 2.9], "Si90": [3.19, 7.68, 5.93], "Si91": [7.57, 8.34, 5.68], "Si92": [10.4, 6.05, 4.17], "Si93": [11.27, 3.71, 2.73], "Si94": [9.3, 4.13, 7.3], "Si95": [10.69, 7.78, 1.45], "Si96": [8.47, 3.89, 1.51], "Si97": [5.95, 2.17, 9.79], "Si98": [3.33, 9.64, 9.08], "Si99": [4.42, 10.41, 2.42], "Si100": [5.05, 9.92, 6.68], "Si101": [5.02, 5.05, 10.07], "Si102": [3.41, 5.94, 3.43], "Si103": [0.46, 10.37, 4.87], "Si104": [4.0, 0.22, 10.91], "Si105": [8.57, 1.3, 11.39], "Si106": [2.99, 0.63, 4.18], "Si107": [10.66, 2.5, 9.55], "Cr108": [10.28, 5.76, 9.98]}}, "gap_in_hse06_ev": 6.04, "gap_in_r2scan_ev": 4.88, "levels": [{"charges": "+2/+1", "above_valence_edge_in_hse06_ev": 0.7, "below_conduction_edge_in_hse06_ev": 5.34, "above_valence_edge_in_r2scan_ev": 0.45}, {"charges": "+1/0", "above_valence_edge_in_hse06_ev": 0.92, "below_conduction_edge_in_hse06_ev": 5.12, "above_valence_edge_in_r2scan_ev": 0.66}, {"charges": "0/−1", "above_valence_edge_in_hse06_ev": 2.41, "below_conduction_edge_in_hse06_ev": 3.63, "above_valence_edge_in_r2scan_ev": 2.0}, {"charges": "−1/−2", "above_valence_edge_in_hse06_ev": 4.2, "below_conduction_edge_in_hse06_ev": 1.84, "above_valence_edge_in_r2scan_ev": 3.68}], "vertical_levels": [{"from_charge": "+2", "to_charge": "+1", "above_valence_edge_in_hse06_ev": 2.06, "below_conduction_edge_in_hse06_ev": 3.98}, {"from_charge": "+1", "to_charge": "+2", "above_valence_edge_in_hse06_ev": -0.63, "below_conduction_edge_in_hse06_ev": 6.67, "notes_on_hse06": ["Here it lies within the valence band."]}, {"from_charge": "+1", "to_charge": "0", "above_valence_edge_in_hse06_ev": 2.66, "below_conduction_edge_in_hse06_ev": 3.37}, {"from_charge": "0", "to_charge": "+1", "above_valence_edge_in_hse06_ev": -0.38, "below_conduction_edge_in_hse06_ev": 6.42, "notes_on_hse06": ["Here it lies within the valence band."]}, {"from_charge": "0", "to_charge": "−1", "above_valence_edge_in_hse06_ev": 3.96, "below_conduction_edge_in_hse06_ev": 2.08}, {"from_charge": "−1", "to_charge": "0", "above_valence_edge_in_hse06_ev": 0.95, "below_conduction_edge_in_hse06_ev": 5.08}, {"from_charge": "−1", "to_charge": "−2", "above_valence_edge_in_hse06_ev": 6.0, "below_conduction_edge_in_hse06_ev": 0.04}, {"from_charge": "−2", "to_charge": "−1", "above_valence_edge_in_hse06_ev": 1.6, "below_conduction_edge_in_hse06_ev": 4.43}], "u_by_charge_in_hse06_ev": {"+1": 0.22, "0": 1.49, "−1": 1.79}, "states_in_hse06": [{"charge": "+2", "unpaired_electrons": 0, "lowest_of_the_charges_tried_at_fermi_levels": "below 0.70 eV", "formation_energy_in_r2scan_ev": 4.34, "correction_included_in_hse06_ev": 0.25, "bonds_of_the_added_Cr": "O at 1.56, O at 1.62, O at 1.66, O at 1.66 Å", "other_minima": [{"uncorrected_energy_over_this_in_hse06_ev": 0.45, "unpaired_electrons": 2, "carriers": "some trapped elsewhere in the film"}], "unpaired_electrons_tried_in_either_method": [0, 2], "starts": {"HSE06": 2, "r²SCAN": 14}, "largest_force_ev_per_angstrom": 0.045, "relaxed_positions_of_atoms_that_moved_over_0.15_angstrom": {"Hf1": [7.72, 9.05, 2.27], "Hf2": [6.77, 5.96, 3.38], "Hf3": [9.65, 10.3, 7.41], "Hf4": [7.88, 3.58, 4.96], "Hf7": [9.08, 9.31, 10.25], "Hf8": [7.29, 6.31, 11.09], "Hf13": [11.11, 7.46, 7.11], "Hf14": [5.96, 5.41, 7.05], "Hf16": [9.75, 0.57, 2.88], "O20": [6.21, 5.45, 9.14], "O21": [7.18, 1.49, 10.6], "O22": [5.96, 9.75, 2.33], "O23": [11.13, 6.34, 11.95], "O24": [10.1, 7.23, 2.91], "O25": [0.43, 6.46, 9.08], "O26": [6.75, 7.15, 6.6], "O30": [7.31, 3.89, 2.9], "O34": [10.13, 5.71, 7.51], "O35": [4.28, 11.22, 3.77], "O36": [10.98, 6.86, 5.27], "O37": [9.47, 8.55, 0.87], "O38": [0.83, 3.43, 1.27], "O39": [8.7, 10.76, 9.06], "O41": [9.45, 6.06, 10.04], "O44": [4.84, 0.89, 9.65], "O46": [4.86, 6.02, 3.16], "O50": [5.45, 5.82, 11.49], "O51": [6.39, 4.95, 5.08], "O52": [9.8, 3.21, 8.47], "O55": [7.41, 7.91, 4.11], "O58": [7.28, 7.01, 1.65], "O60": [1.66, 7.57, 6.71], "O61": [2.82, 4.6, 4.27], "O65": [5.29, 3.34, 10.52], "O66": [1.76, 4.87, 7.22], "O67": [7.73, 4.28, 0.36], "O68": [8.24, 10.62, 3.56], "O71": [9.8, 1.61, 10.55], "O73": [10.24, 8.66, 8.71], "O74": [11.1, 4.01, 10.5], "O76": [8.93, 8.67, 6.3], "O77": [11.11, 2.24, 3.59], "O79": [7.6, 8.11, 10.31], "O80": [8.17, 10.7, 0.63], "O84": [9.75, 3.7, 1.92], "O85": [8.23, 1.7, 1.48], "O87": [11.32, 4.95, 3.56], "O88": [7.83, 4.4, 7.02], "O89": [2.26, 1.03, 2.82], "Si92": [10.28, 6.09, 4.07], "Si94": [9.42, 4.31, 7.34], "Si95": [10.65, 7.62, 1.45], "Si96": [8.2, 3.41, 1.61], "Si101": [5.04, 4.91, 10.21], "Si105": [8.51, 1.02, 11.32], "Cr108": [10.9, 5.66, 10.45]}}, {"charge": "+1", "unpaired_electrons": 1, "carriers": "on or beside the defect", "lowest_of_the_charges_tried_at_fermi_levels": "above 0.70 eV and below 0.92 eV", "formation_energy_in_r2scan_ev": 4.8, "correction_included_in_hse06_ev": -0.04, "bonds_of_the_added_Cr": "O at 1.66, O at 1.69, O at 1.71, O at 1.71 Å", "atoms_with_most_spin": [{"atom": "Cr108", "spin": 0.95}], "other_minima": [{"uncorrected_energy_over_this_in_hse06_ev": 0.17, "unpaired_electrons": 3, "carriers": "some trapped elsewhere in the film"}], "unpaired_electrons_tried_in_either_method": [1, 3], "starts": {"HSE06": 2, "r²SCAN": 14}, "largest_force_ev_per_angstrom": 0.031, "relaxed_positions_of_atoms_that_moved_over_0.15_angstrom": {"Hf2": [6.75, 6.01, 3.35], "Hf3": [9.74, 10.23, 7.38], "Hf7": [9.14, 8.82, 10.07], "Hf8": [7.22, 6.38, 11.07], "Hf13": [11.27, 7.28, 7.13], "Hf14": [5.96, 5.45, 7.03], "O20": [6.2, 5.44, 9.11], "O21": [7.19, 1.34, 10.63], "O22": [5.95, 9.79, 2.28], "O23": [11.17, 6.38, 11.82], "O24": [10.15, 7.23, 2.84], "O25": [0.48, 6.55, 8.92], "O26": [6.83, 7.18, 6.6], "O30": [7.28, 3.98, 2.86], "O34": [10.19, 5.55, 7.62], "O35": [4.24, 11.2, 3.76], "O36": [10.92, 6.81, 5.28], "O37": [9.44, 8.53, 0.77], "O38": [0.79, 3.44, 1.24], "O39": [8.97, 10.52, 9.19], "O41": [9.32, 6.5, 10.11], "O42": [3.6, 5.1, 9.56], "O44": [4.82, 0.89, 9.67], "O46": [4.85, 6.01, 3.08], "O50": [5.4, 5.79, 11.45], "O51": [6.38, 5.0, 5.05], "O52": [9.72, 3.02, 8.36], "O55": [7.34, 7.95, 4.08], "O58": [7.25, 7.07, 1.62], "O61": [2.83, 4.59, 4.23], "O64": [8.79, 5.5, 4.23], "O65": [5.37, 3.31, 10.52], "O67": [7.71, 4.37, 0.3], "O69": [2.35, 6.31, 2.19], "O71": [9.8, 1.66, 10.59], "O73": [10.24, 8.43, 8.45], "O74": [10.97, 4.08, 10.34], "O76": [8.88, 8.85, 6.15], "O79": [7.35, 8.2, 10.26], "O80": [8.33, 10.97, 1.14], "O84": [9.73, 3.89, 1.91], "O85": [8.23, 1.9, 1.49], "O87": [11.34, 4.94, 3.58], "O89": [2.26, 1.08, 2.82], "Si92": [10.28, 6.09, 4.03], "Si93": [11.15, 3.65, 2.64], "Si95": [10.66, 7.59, 1.35], "Si96": [8.2, 3.57, 1.57], "Si97": [5.98, 2.0, 9.78], "Si101": [5.05, 4.86, 10.18], "Si105": [8.55, 1.11, 11.42], "Cr108": [10.8, 5.78, 10.26]}}, {"charge": "0", "unpaired_electrons": 2, "carriers": "on or beside the defect", "lowest_of_the_charges_tried_at_fermi_levels": "above 0.92 eV and below 2.41 eV", "formation_energy_in_r2scan_ev": 5.46, "bonds_of_the_added_Cr": "O at 1.74, O at 1.76, O at 1.86, O at 1.92, O at 2.01 Å", "atoms_with_most_spin": [{"atom": "Cr108", "spin": 1.93}], "unpaired_electrons_tried_in_either_method": [0, 2], "starts": {"HSE06": 1, "r²SCAN": 11}, "largest_force_ev_per_angstrom": 0.019, "relaxed_positions_of_atoms_that_moved_over_0.15_angstrom": {"Hf7": [9.39, 8.8, 10.43], "Hf8": [7.34, 6.57, 11.35], "Hf15": [1.39, 1.05, 7.69], "O22": [5.86, 9.74, 2.39], "O23": [10.68, 7.04, 11.32], "O24": [10.46, 6.96, 2.79], "O30": [7.4, 4.08, 2.93], "O31": [2.18, 10.8, 8.44], "O34": [10.09, 5.55, 7.83], "O38": [0.81, 3.42, 1.28], "O39": [9.01, 10.43, 9.42], "O41": [8.78, 6.8, 9.85], "O52": [9.58, 3.0, 8.4], "O67": [7.76, 4.52, 0.36], "O70": [0.47, 2.23, 8.98], "O71": [9.83, 1.76, 10.64], "O73": [10.44, 8.51, 8.65], "O74": [10.7, 4.31, 10.3], "O79": [7.61, 8.68, 11.32], "O83": [1.82, 11.22, 5.26], "O84": [9.84, 4.09, 1.94], "O85": [8.32, 2.08, 1.54], "Si96": [8.3, 3.75, 1.64], "Si107": [10.58, 2.79, 9.66], "Cr108": [10.44, 5.95, 9.77]}}, {"charge": "−1", "unpaired_electrons": 3, "carriers": "on or beside the defect", "lowest_of_the_charges_tried_at_fermi_levels": "above 2.41 eV and below 4.20 eV", "formation_energy_in_r2scan_ev": 7.46, "correction_included_in_hse06_ev": 0.36, "bonds_of_the_added_Cr": "O at 1.87, O at 1.89, O at 1.95, O at 2.04, O at 2.08 Å", "atoms_with_most_spin": [{"atom": "Cr108", "spin": 2.78}], "unpaired_electrons_tried_in_either_method": [1, 3], "starts": {"HSE06": 1, "r²SCAN": 16}, "largest_force_ev_per_angstrom": 0.027, "relaxed_positions_of_atoms_that_moved_over_0.15_angstrom": {"O67": [7.86, 4.64, 0.3], "O71": [9.87, 1.67, 10.53], "O74": [10.9, 4.18, 10.27], "O85": [8.43, 2.17, 1.45], "Si107": [10.69, 2.74, 9.62], "Cr108": [10.34, 5.9, 9.81]}}, {"charge": "−2", "unpaired_electrons": 4, "carriers": "on or beside the defect", "lowest_of_the_charges_tried_at_fermi_levels": "above 4.20 eV", "formation_energy_in_r2scan_ev": 11.14, "correction_included_in_hse06_ev": 0.99, "bonds_of_the_added_Cr": "O at 1.91, O at 2.01, O at 2.10, O at 2.40 Å", "atoms_with_most_spin": [{"atom": "Cr108", "spin": 3.77}], "other_minima": [{"uncorrected_energy_over_this_in_hse06_ev": 0.32, "unpaired_electrons": 4}], "unpaired_electrons_tried_in_either_method": [0, 2, 4], "starts": {"HSE06": 2, "r²SCAN": 15}, "largest_force_ev_per_angstrom": 0.006, "relaxed_positions_of_atoms_that_moved_over_0.15_angstrom": {"Hf7": [9.13, 8.8, 10.14], "Hf13": [11.24, 7.27, 7.35], "O20": [5.86, 5.39, 8.81], "O23": [10.27, 7.57, 11.48], "O24": [10.68, 6.94, 2.81], "O34": [10.04, 5.62, 7.53], "O36": [11.05, 6.91, 5.39], "O37": [9.67, 9.25, 1.99], "O38": [1.02, 3.56, 1.47], "O39": [8.69, 10.41, 9.12], "O41": [8.18, 7.2, 9.63], "O42": [3.42, 5.24, 9.82], "O52": [9.76, 3.08, 8.36], "O59": [11.1, 0.46, 1.4], "O67": [8.23, 4.85, 0.26], "O74": [11.05, 3.85, 10.51], "O87": [11.48, 4.78, 4.0], "Si95": [10.59, 7.99, 1.56], "Cr108": [10.66, 5.72, 10.58]}}]}